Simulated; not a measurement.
{"formula": "Ca4H5Si3B5O20", "space_group": "P1", "property": "band gap", "method": {"name": "HSE06, without phonons or spin–orbit coupling, but for the values that name the coupling", "program": "dft"}, "notes": ["Coordinates of k are in the reciprocal axes of the conventional cell."], "structure": {"cell": {"a": 4.787, "b": 7.574, "c": 9.522, "alpha": 89.66, "beta": 89.44, "gamma": 89.46}, "sites": [["Ca", "1a", 0, 0, 0], ["Ca", "1a", 0.0029, 0.2889, 0.503], ["Ca", "1a", 0.9787, 0.7771, 0.3305], ["Ca", "1a", 0.9859, 0.499, 0.8351], ["H", "1a", 0.1876, 0.4575, 0.2306], ["H", "1a", 0.1825, 0.8488, 0.7459], ["H", "1a", 0.4427, 0.8641, 0.1576], ["H", "1a", 0.7981, 0.9232, 0.5889], ["H", "1a", 0.7975, 0.3715, 0.0877], ["Si", "1a", 0.4623, 0.6272, 0.5819], ["Si", "1a", 0.5201, 0.1347, 0.2543], ["Si", "1a", 0.5212, 0.1577, 0.7554], ["B", "1a", 0.4164, 0.9812, 0.5101], ["B", "1a", 0.4211, 0.3115, 0.0112], ["B", "1a", 0.4851, 0.6379, 0.0754], ["B", "1a", 0.5548, 0.7936, 0.8351], ["B", "1a", 0.5621, 0.4896, 0.3172], ["O", "1a", 0.2368, 0.488, 0.6285], ["O", "1a", 0.2423, 0.7994, 0.835], ["O", "1a", 0.2512, 0.487, 0.3244], ["O", "1a", 0.2928, 0.7844, 0.1273], ["O", "1a", 0.2953, 0.8053, 0.523], ["O", "1a", 0.3088, 0.0595, 0.3785], ["O", "1a", 0.3114, 0.2362, 0.8797], ["O", "1a", 0.3131, 0.1949, 0.1264], ["O", "1a", 0.3131, 0.4902, 0.0294], ["O", "1a", 0.3183, 0.0904, 0.6281], ["O", "1a", 0.6629, 0.7097, 0.9612], ["O", "1a", 0.6675, 0.5868, 0.1956], ["O", "1a", 0.6624, 0.6946, 0.7098], ["O", "1a", 0.6698, 0.567, 0.4497], ["O", "1a", 0.6653, 0.9767, 0.8242], ["O", "1a", 0.6792, 0.3067, 0.3151], ["O", "1a", 0.7281, 0.9747, 0.5025], ["O", "1a", 0.7329, 0.3044, 0.0076], ["O", "1a", 0.7335, 0.9846, 0.2028], ["O", "1a", 0.7566, 0.2891, 0.7061]], "relaxed_in": "r²SCAN", "starting_structure": "a calculated one from the Materials Project"}, "values": {"band_gap_eV": 7.45, "gap_type": "indirect", "valence_top_at": "zone-boundary point k = (0.5, 0, 0.5)", "conduction_bottom_at": "Γ", "least_direct_gap_eV": 7.58, "least_direct_gap_at": "Γ", "band_gap_with_spin_orbit_eV": 7.45}, "ground_state": {"method": "r²SCAN", "program": "dft", "energy_above_hull_meV_per_atom": 2, "band_gap_eV": 6.3, "magnetic_order": "none"}, "notes_on_the_results": {"notes": ["Spin–orbit coupling doesn't change the gap in r²SCAN on this structure, and so is taken not to change HSE06's."], "on_the_method": {"known_error": "In our tests on 19 crystals other than halides to which it gave over 6 eV, HSE06 missed the measured gap, mostly an edge of absorption, by 0.65 eV on average, and was usually too narrow."}}, "run_times": {"this_property": ["HSE06 single point with band energies (37 atoms, 16 k-points, bands at 4 k-points): 35 s on 16 vCPUs (Intel Xeon).", "r²SCAN+SOC single point with band energies (37 atoms, 32 k-points, with a search for the band edges over many further k-points): 3.9 min on 16 vCPUs (Intel Xeon).", "Together these used 71 vCPU-minutes.", "Of these, the runs added for a study of the band edges with spin–orbit coupling (methods run: r²SCAN+SOC) used 62 vCPU-minutes.", "A calculation may also rest on runs that weren't added for it."]}}